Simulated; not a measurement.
{"material": "Fm-3m NbN(100) on P6/mmm ThNi₂(10-10)", "family": "joints between two conductors", "design": {"substrate": "ThNi2", "film": "NbN", "fit": 1}, "method": "One abrupt interface between two stoichiometric slabs in vacuum, at 0 K, with the film strained to the substrate. Indices are on the axes of each space group's standard setting. Each crystal was relaxed beforehand in r²SCAN+rVV10 in VASP. The learned potential PET-MAD ranked its faces and endings, and with D3 chose the arrangement, and but for magnetic metals and some other magnets set the film's thinning and inner displacements and each slab's far face, which DFT holds as they are. r²SCAN+rVV10 in our DFT code (PAW, 480 eV, dipole correction) relaxed up to 6 Å on each side of the interface, and the same atoms of each slab alone, for up to three pairs of endings. The values are those of the pair with the highest work of separation less the cost of its two cuts, which is the potential's less what the bare slabs gain in DFT.", "check_against_measurements": {"summary": "The works were compared with published values for 30 pairs. The 6 pairs of solid elements, whose values rest on estimated surface energies, were 0.27 J/m² off (root mean square), but the 24 of a metal on a carbide, nitride or boride, mostly measured as liquid drops and then raised by 28% (the median by which the solid metals' calculated surface energies exceed their liquids' measured surface tensions), were 1.3 J/m² too high on average, and their differences hardly beat predicting none (1.15 against 1.26 J/m²). The work functions of 41 faces, nearly all of elements, were 0.31 eV off, and 0.11 eV too low on average. Works between other compounds, and the distance, are unchecked. About a fifth of the library was added after this comparison: most of its magnets, ordered alloys and semimetals, every crystal of over 24 atoms, and those with Pr, Nd or a noble gas.", "properties": {"work of separation": {"bar": "missed, with an error in a change of 1.18 J/m², against a bar of 0.45 and 1.44 for predicting no change", "least_change_taken_as_resolved": "1.45 J/m²"}, "contact potential": {"bar": "missed, with an error in a change of 0.41 eV, against a bar of 0.30 and 0.82 for predicting no change", "least_change_taken_as_resolved": "0.45 eV"}}}, "warnings": ["Nothing tests how far the two crystals would react in time, or whether this interface could be grown. Other faces, endings or oxygen contents can give very different values."], "caution": "Some of these results are doubtful; see the notes after them.", "substrate": {"formula": "ThNi2", "space_group": "P6/mmm", "lattice_lengths_A": [4.066, 4.066, 3.759], "face": "(10-10)", "cells_in_the_ending": 1, "outer_planes_before_relaxing": "Ni, Ni at 1.2 Å, Th at 2.3 Å", "on_the_relaxed_bare_face": "each element's outermost atom lies at a depth of 0.0 Å for Ni and 1.7 Å for Th", "bare_work_function_eV": 4.71}, "film": {"formula": "NbN", "space_group": "Fm-3m", "lattice_lengths_A": [4.404, 4.404, 4.404], "face": "(100)", "cells_in_the_ending": 1, "outer_planes_before_relaxing": "NbN, NbN at 2.2 Å", "on_the_relaxed_bare_face": "each element's outermost atom lies at a depth of 0.0 Å for N and 0.3 Å for Nb", "note": "The lattice lengths are the unstrained crystal's, and the bare levels the strained film's.", "bare_work_function_eV": 3.21}, "fit": "8 cells of NbN(100) on 5 of ThNi₂(10-10), with [010] along [1-21-6], in 76.4 Å² and 156 atoms; the film is strained by +3.2% and −4.6% in the plane and +0.6% along its normal", "values": {"work_of_separation_J_per_m2": 3.37, "shortest_distance_across_A": 1.88, "contact_potential_eV": -1.5}, "standard_errors": {}, "definitions": {"work_of_separation_J_per_m2": "The energy to part the interface into two relaxed slabs, with the film still strained.", "shortest_distance_across_A": "The shortest distance between an atom of the substrate and one of the film.", "contact_potential_eV": "The film's work function less the substrate's, on the bare faces that join."}, "search": ["the learned potential PET-MAD, with D3's dispersion, relaxed 30 placings of 3 pairs of endings, and has a work of separation of 3.28 J/m² for this one", "ThNi₂ ends, before relaxing and in one cell of its face, in Ni, Ni at 1.2 Å, Th at 2.3 Å", "NbN ends, before relaxing and in one cell of its face, in NbN, NbN at 2.2 Å"], "other_endings": ["in the same DFT with ThNi₂ ending in Ni, Th at 1.2 Å, Ni at 2.3 Å, which ranks 0.28 J/m² behind: contact potential −1.13 eV and work of separation 3.02 J/m², with a bare work function of 4.34 eV for ThNi₂ and N–Ni nearest across (its joined cell's furthest atom, of Ni, moved 2.24 Å; less sure, for a rearranged joined cell)"], "bonding": "shortest distance across 1.88 Å (N–Ni, the film's atom first); contacts within 1.17 times their covalent radii and 0.7 Å of both atoms' shortest: N–Ni 9.2 per nm² at 1.88–2.05 Å, Nb–Ni 10.5 per nm² at 2.57–2.73 Å, N–Th 1.3 per nm² at 2.91 Å", "structure": {"cell_A": [[-7.517, 4.066, 0.0], [-3.759, -8.132, 0.0], [0.0, 0.0, 38.4]], "symbols": "Th Ni Ni Th Ni Ni Th Ni Ni Th Ni Ni Th Ni Ni Th Ni Ni Th Ni Ni Th Ni Ni Th Ni Ni Th Ni Ni Th Ni Ni Th Ni Ni Th Ni Ni Th Ni Ni Th Ni Ni Th Ni Ni Th Ni Ni Th Ni Ni Th Ni Ni Th Ni Ni Nb N Nb N Nb N Nb N Nb N Nb N Nb N Nb N Nb N Nb N Nb N Nb N Nb N Nb N Nb N Nb N Nb N Nb N Nb N Nb N Nb N Nb N Nb N Nb N Nb N Nb N Nb N Nb N Nb N Nb N Nb N Nb N Nb N Nb N Nb N Nb N Nb N Nb N Nb N Nb N Nb N Nb N Nb N Nb N Nb N Nb N Nb N Nb N", "substrate_atoms": 60, "positions_from_the_learned_potential_A": [[-7.51, 0.0, 6.73], [-5.64, -2.04, 7.38], [-5.63, -0.01, 8.76], [-7.52, -2.04, 10.0], [-5.64, -4.07, 11.11], [-5.64, -2.03, 12.27], [-7.52, -0.0, 13.45], [-5.59, -1.75, 14.73], [-5.75, -0.16, 16.55], [-7.94, -2.46, 16.74], [-5.44, -2.26, 17.71], [-7.0, -0.8, 18.78], [-11.27, -4.06, 6.73], [-5.64, 2.03, 7.38], [-9.39, -4.07, 8.76], [-7.52, 2.03, 10.0], [-5.64, -0.0, 11.11], [-5.64, 2.03, 12.27], [-7.52, 4.07, 13.45], [-5.73, 1.55, 14.73], [-9.68, -4.4, 15.71], [-7.4, 1.76, 17.45], [-4.53, -0.06, 18.74], [-8.84, -4.65, 18.68], [-3.75, 0.0, 6.73], [-1.88, -2.04, 7.38], [-1.88, -0.01, 8.76], [-3.76, -2.04, 10.0], [-1.88, -4.07, 11.11], [-1.88, -2.03, 12.27], [-3.76, -0.0, 13.45], [-1.6, -1.82, 14.61], [-1.46, 0.12, 16.13], [-3.24, -1.65, 16.71], [-9.15, -0.04, 17.74], [-3.6, -3.42, 18.83], [-7.51, -4.06, 6.73], [-5.64, -6.11, 7.38], [-5.63, -4.07, 8.76], [-3.76, 2.03, 10.0], [-1.88, -0.0, 11.11], [-5.64, -6.1, 12.27], [-7.52, -4.07, 13.45], [-5.7, -6.05, 14.63], [-5.74, -3.87, 15.86], [-3.78, 1.97, 16.74], [-1.82, 0.8, 18.64], [-6.13, -4.41, 18.66], [-3.75, -4.06, 6.73], [-9.4, -2.04, 7.38], [-9.39, -0.01, 8.76], [-3.76, -6.1, 10.0], [-9.4, -4.07, 11.11], [-9.4, -2.03, 12.27], [-3.76, -4.07, 13.45], [-9.55, -2.18, 14.6], [-9.33, 0.05, 15.41], [-3.95, -5.47, 16.8], [-10.9, -3.84, 17.67], [-9.73, -2.11, 18.87], [-4.32, -0.12, 31.4], [-5.25, -2.15, 31.67], [-5.26, -2.15, 29.47], [-4.32, -0.11, 29.27], [-4.33, -0.12, 27.1], [-5.27, -2.15, 27.1], [-5.36, -2.26, 24.88], [-4.4, -0.26, 24.95], [-4.23, -0.02, 22.8], [-5.24, -2.04, 22.64], [-5.3, -2.16, 20.39], [-4.33, -0.11, 20.64], [-8.07, 1.91, 31.4], [-9.01, -0.12, 31.67], [-9.02, -0.11, 29.47], [-8.08, 1.92, 29.27], [-8.08, 1.92, 27.1], [-9.02, -0.12, 27.1], [-9.12, -0.21, 24.87], [-8.15, 1.78, 24.85], [-8.01, 2.02, 22.61], [-9.0, -0.01, 22.62], [-9.0, 0.01, 20.37], [-8.06, 1.98, 20.33], [-5.26, -7.24, 31.4], [-2.43, -1.14, 31.67], [-2.45, -1.13, 29.47], [-5.26, -7.23, 29.27], [-5.27, -7.23, 27.1], [-2.45, -1.13, 27.1], [-2.37, -0.96, 24.91], [-5.2, -7.03, 24.96], [-1.59, 0.8, 22.82], [-2.47, -1.23, 22.61], [-2.43, -1.15, 20.38], [-5.3, -7.24, 20.58], [-6.2, -4.19, 31.4], [-7.13, -6.22, 31.67], [-7.14, -6.21, 29.47], [-6.2, -4.18, 29.27], [-6.2, -4.18, 27.1], [-7.14, -6.22, 27.1], [-3.48, 1.8, 24.86], [-6.27, -4.34, 24.96], [-6.12, -4.07, 22.82], [-7.12, -6.1, 22.6], [-7.19, -6.18, 20.37], [-6.18, -4.2, 20.61], [-9.01, -5.2, 31.4], [-6.19, 0.9, 31.67], [-6.2, 0.9, 29.47], [-9.02, -5.2, 29.27], [-9.02, -5.2, 27.1], [-6.2, 0.9, 27.1], [-6.12, 1.07, 24.93], [-8.97, -5.0, 24.95], [-5.35, 2.85, 22.79], [-6.24, 0.77, 22.75], [-6.19, 1.03, 20.64], [-9.01, -5.1, 20.58], [-9.95, -2.15, 31.4], [-10.89, -4.19, 31.67], [-10.9, -4.18, 29.47], [-9.96, -2.15, 29.27], [-9.96, -2.15, 27.1], [-10.9, -4.18, 27.1], [-7.24, 3.83, 24.85], [-10.03, -2.29, 24.99], [-9.88, -2.04, 22.84], [-10.88, -4.05, 22.6], [-10.92, -4.17, 20.33], [-9.94, -2.09, 20.73], [-3.38, -3.17, 31.4], [-4.31, -5.2, 31.67], [-4.32, -5.2, 29.47], [-3.39, -3.16, 29.27], [-3.39, -3.17, 27.1], [-4.33, -5.2, 27.1], [-4.24, -5.04, 24.89], [-3.33, -2.96, 24.98], [-3.47, -3.26, 22.83], [-4.35, -5.3, 22.64], [-4.36, -5.29, 20.46], [-3.41, -3.16, 20.7], [-7.13, -1.14, 31.4], [-8.07, -3.17, 31.67], [-8.08, -3.16, 29.47], [-7.14, -1.13, 29.27], [-7.14, -1.13, 27.1], [-8.08, -3.17, 27.1], [-8.0, -3.01, 24.9], [-7.09, -0.93, 24.98], [-7.22, -1.23, 22.83], [-8.12, -3.28, 22.67], [-7.96, -3.07, 20.54], [-7.14, -1.05, 20.66]], "relaxed_positions_A": [[-7.51, 0.0, 6.73], [-5.64, -2.04, 7.38], [-5.63, -0.01, 8.76], [-7.52, -2.04, 10.0], [-5.64, -4.07, 11.11], [-5.64, -2.03, 12.27], [-7.52, 0.0, 13.45], [-5.6, -1.76, 14.69], [-5.72, -0.23, 16.59], [-7.9, -2.47, 16.78], [-5.43, -2.31, 17.84], [-7.01, -0.79, 18.82], [-11.27, -4.06, 6.73], [-5.64, 2.03, 7.38], [-9.39, -4.07, 8.76], [-7.52, 2.03, 10.0], [-5.64, -0.0, 11.11], [-5.64, 2.03, 12.27], [-7.52, 4.07, 13.45], [-5.71, 1.51, 14.78], [-9.67, -4.4, 15.68], [-7.39, 1.76, 17.45], [-4.51, -0.02, 18.8], [-8.8, -4.69, 18.76], [-3.75, 0.0, 6.73], [-1.88, -2.04, 7.38], [-1.88, -0.01, 8.76], [-3.76, -2.04, 10.0], [-1.88, -4.07, 11.11], [-1.88, -2.03, 12.27], [-3.76, 0.0, 13.45], [-1.64, -1.78, 14.63], [-1.48, 0.11, 16.22], [-3.31, -1.68, 16.73], [-9.11, -0.02, 17.73], [-3.56, -3.55, 18.9], [-7.51, -4.06, 6.73], [-5.64, -6.11, 7.38], [-5.63, -4.07, 8.76], [-3.76, 2.03, 10.0], [-1.88, -0.0, 11.11], [-5.64, -6.1, 12.27], [-7.52, -4.07, 13.45], [-5.64, -6.04, 14.63], [-5.74, -3.87, 15.9], [-3.76, 1.94, 16.78], [-1.84, 0.76, 18.66], [-6.12, -4.49, 18.68], [-3.75, -4.06, 6.73], [-9.4, -2.04, 7.38], [-9.39, -0.01, 8.76], [-3.76, -6.1, 10.0], [-9.4, -4.07, 11.11], [-9.4, -2.03, 12.27], [-3.76, -4.07, 13.45], [-9.53, -2.16, 14.61], [-9.34, 0.08, 15.43], [-3.97, -5.53, 16.83], [-10.83, -3.86, 17.73], [-9.69, -2.0, 18.93], [-4.3, -0.11, 31.45], [-5.24, -2.14, 31.73], [-5.25, -2.14, 29.53], [-4.31, -0.1, 29.32], [-4.31, -0.11, 27.16], [-5.25, -2.14, 27.16], [-5.39, -2.25, 24.97], [-4.35, -0.29, 25.0], [-4.19, -0.03, 22.85], [-5.24, -2.04, 22.72], [-5.26, -2.15, 20.4], [-4.32, -0.11, 20.7], [-8.06, 1.92, 31.45], [-9.0, -0.11, 31.73], [-9.01, -0.1, 29.53], [-8.07, 1.93, 29.32], [-8.07, 1.93, 27.16], [-9.01, -0.11, 27.16], [-9.13, -0.19, 24.97], [-8.1, 1.77, 24.89], [-7.99, 1.97, 22.63], [-9.01, -0.0, 22.7], [-8.95, 0.06, 20.45], [-8.03, 2.0, 20.28], [-5.24, -7.22, 31.45], [-2.42, -1.13, 31.73], [-2.43, -1.12, 29.53], [-5.25, -7.22, 29.32], [-5.25, -7.22, 27.16], [-2.44, -1.12, 27.16], [-2.29, -1.0, 24.99], [-5.21, -7.02, 25.02], [-1.59, 0.81, 22.89], [-2.43, -1.24, 22.68], [-2.42, -1.18, 20.48], [-5.3, -7.29, 20.61], [-6.18, -4.18, 31.45], [-7.12, -6.21, 31.73], [-7.13, -6.2, 29.53], [-6.19, -4.17, 29.32], [-6.19, -4.17, 27.16], [-7.13, -6.2, 27.16], [-3.52, 1.81, 24.95], [-6.23, -4.36, 25.03], [-6.09, -4.08, 22.93], [-7.11, -6.1, 22.67], [-7.14, -6.14, 20.41], [-6.14, -4.17, 20.7], [-9.0, -5.19, 31.45], [-6.18, 0.91, 31.73], [-6.19, 0.91, 29.53], [-9.01, -5.18, 29.32], [-9.01, -5.19, 27.16], [-6.19, 0.91, 27.16], [-6.07, 1.05, 25.0], [-8.97, -4.98, 25.0], [-5.35, 2.86, 22.86], [-6.18, 0.77, 22.81], [-6.21, 1.0, 20.7], [-9.01, -5.13, 20.67], [-9.94, -2.14, 31.45], [-10.88, -4.17, 31.73], [-10.89, -4.17, 29.53], [-9.95, -2.13, 29.32], [-9.95, -2.14, 27.16], [-10.89, -4.17, 27.16], [-7.27, 3.82, 25.0], [-9.99, -2.32, 25.02], [-9.83, -2.03, 22.88], [-10.89, -4.08, 22.71], [-10.93, -4.18, 20.37], [-9.93, -2.16, 20.79], [-3.36, -3.16, 31.45], [-4.3, -5.19, 31.73], [-4.31, -5.18, 29.53], [-3.37, -3.15, 29.32], [-3.37, -3.16, 27.16], [-4.31, -5.19, 27.16], [-4.17, -5.05, 24.99], [-3.34, -2.94, 25.03], [-3.48, -3.26, 22.9], [-4.32, -5.31, 22.73], [-4.38, -5.33, 20.55], [-3.39, -3.17, 20.76], [-7.12, -1.13, 31.45], [-8.06, -3.16, 31.73], [-8.07, -3.15, 29.53], [-7.13, -1.12, 29.32], [-7.13, -1.12, 27.16], [-8.07, -3.16, 27.16], [-7.95, -3.02, 24.98], [-7.09, -0.91, 25.02], [-7.21, -1.2, 22.9], [-8.07, -3.27, 22.75], [-7.95, -3.1, 20.59], [-7.11, -1.08, 20.72]], "largest_force_eV_per_A": 0.077}, "notes_on_the_results": {"warnings": ["The joined cell has rearranged, moving an atom of Ni in ThNi₂ by 2.3 Å, and another search could end elsewhere.", "Alone, the slab of ThNi₂ has rearranged, moving an atom of Ni by 2.4 Å, much as in the joined cell. Its bare levels are that slab's, and the work is measured against it."]}, "run_times": ["structure search with the learned potential PET-MAD and D3 (156 atoms): 347 s on 16 vCPUs (AMD EPYC).", "r²SCAN+rVV10 relaxation of a slab in our DFT code, 5 runs (60 to 156 atoms): 105 to 1,891 s each on 16 vCPUs (AMD EPYC, Intel Xeon).", "r²SCAN+rVV10 single point of a slab in our DFT code, 5 runs (60 to 156 atoms): 89 to 788 s each on 16 vCPUs (AMD EPYC, Intel Xeon)."]}